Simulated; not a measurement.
{"formula": "BaH2", "space_group": "Pnma", "property": "the cohesive energy", "method": {"name": "diffusion Monte Carlo on cohesion, starting from the crystal as relaxed in r²SCAN", "program": "QMCPACK 4.4.0; Quantum ESPRESSO 7.5", "as_run": ["QMCPACK calculated the energy by diffusion Monte Carlo, with the nodes of LDA's orbitals, for the structure that r²SCAN relaxed, and moved no atom."], "by_quantity": ["cohesive energy: diffusion Monte Carlo"], "in_general": "Fixed-node diffusion Monte Carlo on LDA's orbitals with ccECP pseudopotentials, extrapolated from two supercells and two time steps, without vibrations or spin–orbit coupling. In our tests this set-up missed twelve simple crystals' measurements without zero-point energy (Goldzak et al., 2022) by 0.05 eV per atom on average and 0.12 at most. r²SCAN's average was 0.06. This set-up missed some compounds of Ti or later groups' metals by up to 0.8. Quantum ESPRESSO gives the crystal's orbitals and size corrections, and QMCPACK its energy. The free atoms are QMCPACK's on PySCF's orbitals, or PySCF's alone for H, Li, Be, Na and Mg. Our own scripts extrapolate the energies.", "caveats": ["The error is that of the walks' statistics and of the extrapolation from two supercells to an endless crystal, with an allowance for the fixed nodes and the pseudopotentials. That allowance, 0.06 eV per atom, mostly cancels between two forms of one formula. But a run scatters by about 0.02, or about its statistical error where that is larger, and such scatter doesn't cancel."]}, "notes": ["QMCPACK calculated the energy by diffusion Monte Carlo, with the nodes of LDA's orbitals, for the structure that r²SCAN relaxed, and moved no atom.", "The error is that of the walks' statistics and of the extrapolation from two supercells to an endless crystal, with an allowance for the fixed nodes and the pseudopotentials. That allowance, 0.06 eV per atom, mostly cancels between two forms of one formula. But a run scatters by about 0.02, or about its statistical error where that is larger, and such scatter doesn't cancel. The statistical error is a chosen aim, which longer walks would lower."], "structure": {"cell": {"a": 6.806, "b": 4.147, "c": 7.867}, "sites": [["Ba", "4c", 0.2394, 0.25, 0.1136], ["H", "4c", 0.3545, 0.25, 0.4292], ["H", "4c", 0.4712, 0.25, 0.8197]], "relaxed_in": "r²SCAN", "starting_structure": "a measured one from the Crystallography Open Database"}, "values": {"cohesive_energy_by_diffusion_Monte_Carlo_in_eV_per_atom": 2.84, "correction_by_diffusion_Monte_Carlo_to_the_cohesive_energy_in_eV_per_atom": -0.03}, "notes_on_the_results": {"notes": ["Cohesive energy by diffusion Monte Carlo: 2.84 ± 0.07 eV per atom, from free atoms with the same pseudopotentials, without zero-point motion.", "r²SCAN itself gives 2.87 eV per atom, so the correction by diffusion Monte Carlo is −0.03 ± 0.07.", "The walks were in supercells of 12 and 72 atoms at a time step of 0.025 Ha⁻¹, and in the smaller at 0.05 too. Their cohesive energies were first corrected in LDA, by +0.048 and +0.000 eV per atom for their k-points, and by −0.450 and −0.075 for their size, after Kwee, Zhang and Krakauer (2008). The extrapolation to an endless crystal then changes the larger's by +0.024, and that to no time step by −0.007. The walks' statistics alone give an error of 0.017."], "on_the_method": {"uncertainty_of_the_calculation": {"cohesive energy": "0.07 eV per atom"}}}, "run_times": {"this_calculation": ["Quantum ESPRESSO, LDA ground states without and with the KZK finite-size correction (12 atoms, 96 k-points, 180 Ry cutoff): 3.8 min on 16 vCPUs (AMD EPYC)."]}}